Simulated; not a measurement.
{"formula": "Li2Ni3TeO8", "space_group": "C2/m", "property": "refractive index and optical absorption", "method": {"name": "r²SCAN+U by independent particles, moved to HSE06's gap, without excitons, local fields, phonons or spin–orbit coupling", "program": "dft", "known_error": "We have no test on magnets, and in our tests on 54 other crystals with direct gaps over 1.2 eV, it missed the refractive index measured below the gap by 3% on average."}, "notes": ["HSE06 can hold up moments and open a false gap in a compound that is really a metal, as many with one d electron or a mixed valence are.", "The onsets share the error of HSE06's gap. In our tests on 44 magnetic insulators of 3d metals, HSE06 missed the measured gap, mostly an edge of absorption, by 0.7 eV on average, and was usually too wide.", "The remaining notes are on the crystal's structure and ground state.", "In our tests on oxides of divalent Mn or Ni, the gap in r²SCAN with a U was mostly too narrow, by up to 1.8 eV.", "r²SCAN+U can choose the wrong magnetic order, or give one to a crystal that really has none."], "caution": "Some of these results are doubtful; see the notes after them.", "structure": {"cell": {"a": 10.145, "b": 5.816, "c": 6.013, "beta": 125.47}, "sites": [["Li", "4i", 0.3717, 0, 0.5952], ["Ni", "2a", 0, 0, 0], ["Ni", "4e", 0.25, 0.25, 0], ["Te", "2c", 0, 0, 0.5], ["O", "4i", 0.2327, 0, 0.7295], ["O", "4i", 0.241, 0, 0.1863], ["O", "8j", 0.0135, 0.2296, 0.7474]], "relaxed_in": "r²SCAN+U (U = 2.4 eV on Ni)", "starting_structure": "a calculated one from the Materials Project"}, "values": {"refractive_index_at_long_wavelengths": 2.17, "electronic_permittivity": 4.71, "refractive_index_at_589_nm": 2.58, "refractive_index_at_589_nm_by_polarisation": {"at 47° from c": 2.21, "along b": 2.64, "at 12° from a": 2.84}, "birefringence_at_long_wavelengths": 0.166, "birefringence_at_589_nm": 0.63, "abbe_number": null, "onset_of_direct_absorption_at_1_per_μm_eV": 2.07, "onset_above_band_gap_eV": 0.27, "onset_of_direct_absorption_at_10_per_μm_eV": 2.25, "direct_absorption_at_589_nm_per_μm": 3.7, "efficiency_of_an_ideal_solar_cell_0.5_μm_thick_by_direct_absorption_percent": 17.7}, "ground_state": {"method": "r²SCAN+U", "program": "dft", "energy_above_hull_meV_per_atom": 2, "magnetic_order": "antiferromagnetic"}, "notes_on_the_results": {"notes": ["Every transition is moved up by 1.39 eV, which makes the least direct gap 2.07 eV, as in HSE06. The band gap in HSE06 is 1.79 eV, and without phonons nothing is absorbed between the two.", "The transition across r²SCAN+U's least direct gap is weak: its Kane energy 2|p|²/m is 0.02 eV, as a mean over polarisations. No transition at that point up to 3.0 eV higher has a mean Kane energy of 1 eV.", "Some polarisation reaches 1 per μm at 2.07 eV, and at 2.79 eV all of them do, a spread of 0.73 eV. The first polarisation lies at 16° from a and the last at 18° from c, 57° apart.", "Up to 9 eV, the mean ε₂, smoothed by 0.1 eV, has 5 peaks, of which the lowest in energy and the most prominent are 1.5 at 2.3 eV, 3.9 at 3.7 eV, 3.4 at 4.9 eV and 3.6 at 6.2 eV.", "Light of 589 nm lies above the direct gap, so the index there is the real part of a complex one, which we haven't tested and which can change fast with the wavelength. The mean index doesn't rise from 656 nm to 486, where it is 2.37 and 2.31, so it has no Abbe number.", "Sunlight (AM1.5G) offers 19.9 mA/cm² above the band gap of 1.79 eV, of which a film 500 nm thick on a mirror, with no reflection at its front, absorbs 13.0 by direct transitions. With only the radiative loss of a perfect absorber with that gap, a film's efficiency would be 17.7%. That is as uncertain as the absorption near the edge.", "The shift exceeds the gap that it corrects, so the strength of the absorption near the edge is uncertain. Where that absorption is strong, the index is uncertain too, even at long wavelengths. In a magnet one shift for all transitions is crude, and those within an ion's own shell, which colour many such crystals, are missing. If p, d or f levels of Te form a band edge, spin–orbit coupling mixes them, which can brighten a weak or forbidden transition, though not one that parity forbids, and can shrink the spread between polarisations."]}, "run_times": {"this_property": ["HSE06 single point with band energies (28 atoms, 24 k-points, bands at 4 k-points, spin-polarised): 65 s on 16 vCPUs (AMD EPYC).", "r²SCAN+U single point with independent-particle optics (28 atoms, 147 k-points, 224 bands, k·p interpolation between the k-points, spin-polarised): 1.7 min on 16 vCPUs (AMD EPYC).", "r²SCAN+U single point with independent-particle optics (28 atoms, 147 k-points, 1 k-point for the optics, 65 empty bands, spin-polarised): 54 s on 16 vCPUs (AMD EPYC).", "Together these used 59 vCPU-minutes."]}}